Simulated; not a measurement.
{"formula": "Pt15Zn4Sn", "space_group": "P4/mmm", "property": "optical response and colour of a metal", "method": {"name": "r²SCAN", "program": "dft", "known_error": "In our tests on 21 metals, its reflectance near 633 nm missed the measured one by 4 percentage points in the median, but by 19 to 28 in copper, TiN and AuAl₂, and in an earlier test by 38 in VN."}, "notes": ["The spectrum is that of independent particles, without local fields or spin–orbit coupling. The free electrons' damping isn't calculated, but taken as 0.1 eV. The transitions between bands are smeared by 0.1 eV, and their lifetimes, which would smooth peaks and dips, are left out.", "A reflectance is a flat surface's at normal incidence, and the colour is that of its mirror reflection in daylight. They and ε are means over polarisations. The film is free-standing and has that mean ε, and the sunlight is AM1.5G. The sphere is far smaller than the wavelength, and a value for a range is a mean over photon energy.", "The lowest plasmon is taken as the first energy at which ε₁ rises through zero with an ε₂ under 2, or under 5 if that zero is sharp. The strongest peak of energy loss can lie far higher. Over 8 eV ε₁ often grazes zero, so the plasmon can be many eV wide, and another zero could have counted. Its energy hasn't been tested against measurement."], "structure": {"cell": {"a": 3.923, "c": 19.596}, "sites": [["Pt", "1a", 0, 0, 0], ["Pt", "2e", 0, 0.5, 0.5], ["Pt", "2g", 0, 0, 0.2045], ["Pt", "2g", 0, 0, 0.4014], ["Pt", "4i", 0, 0.5, 0.1063], ["Pt", "4i", 0, 0.5, 0.303], ["Zn", "2h", 0.5, 0.5, 0.2052], ["Zn", "2h", 0.5, 0.5, 0.4013], ["Sn", "1c", 0.5, 0.5, 0]], "relaxed_in": "r²SCAN", "starting_structure": "a calculated one from the Alexandria database"}, "values": {"unscreened_plasma_energy_of_free_electrons_eV": 4.26, "least_unscreened_plasma_energy_over_polarisations_eV": 3.05, "polarisation_of_plasmon_and_onset": "across c", "lowest_plasmon_eV": 23.94, "interband_onset_eV": null, "reflectance_percent": {"450 nm": 62, "550 nm": 64, "633 nm": 64, "650 nm": 64}, "permittivity_at_633_nm": {"ε1": -5.2, "ε2": 32}, "interband_ε2": {"0.5 eV": 90, "0.75 eV": 47, "1 eV": 38, "1.25 eV": 31, "1.5 eV": 31, "2 eV": 31, "3 eV": 14, "5 eV": 6.0}, "plasmonic_quality_−ε1/ε2_at_633_nm": 0.16, "colour_CIELAB": {"L*": 84, "a*": -2, "b*": 2, "C*": 3}, "sunlight_absorbed_by_an_opaque_piece_percent": 34, "daylight_through_a_10_nm_film_percent": 14, "width_of_hyperbolic_range_eV": 0.0, "absorption_of_a_small_sphere_in_water_um2_per_um3": {"400 to 700 nm": 12, "700 to 1350 nm": 4.3}, "mean_interband_ε2_from_800_to_2500_nm": 42}, "ground_state": {"method": "r²SCAN", "program": "dft", "energy_above_hull_meV_per_atom": 4, "magnetic_order": "none"}, "notes_on_the_results": {"notes": ["The free electrons' plasma energy is 4.26 eV (4.7 across c and 3.1 along c). The plasmon is given for light polarised across c, where the crystal conducts best. That polarisation's ε₁ first rises through zero at 1.42 eV, but with an ε₂ of 31 that is too damped to count as a plasmon. The lowest zero that is sharp, or has little loss, is the plasmon at 23.94 eV.", "For light polarised across c, the ε₂ of the transitions between bands is already over 1 at 0.3 eV, the lowest energy that is looked at, so no onset is given. A clear window, in which it stays under 1 just above the plasmon, is looked for only where the plasmon lies under 5 eV.", "The absorption of a small sphere of it in water has no strong, clear peak between 0.5 and 5 eV, but rises to 75 μm² per μm³ by 5 eV. The sphere's plasmon needs ε₁ near −3.5 and a small ε₂.", "From 1.43 eV to 1.72 eV, ε₁ is negative for one polarisation and positive for another, and that is the widest of several such stretches. But to count as hyperbolic it has to be larger in size than ε₂ in both, and no such range is 0.05 eV wide. Within that stretch it comes nearest at 1.52 eV, where ε is 1.4 + 32i across c and −2.2 + 31i along c."]}, "run_times": {"this_property": ["r²SCAN single point with independent-particle optics (20 atoms, 256 k-points, 128-point k-mesh for the optics, 337 bands, k·p interpolation between the k-points): 4.2 min on 4 vCPUs (AMD EPYC)."]}}